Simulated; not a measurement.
{"formula": "Cu3ScO6", "space_group": "Cmmm", "property": "phonon spectrum", "method": {"name": "harmonic phonons by finite displacements in r²SCAN", "program": "The DFT code for the forces and phonopy 4.13 for the interpolation, with our own scripts for the force constants and sums", "known_error": "In our tests of r²SCAN on magnetic insulators, mostly with a U, the highest optical frequency at Γ, without any longitudinal shift, was typically 1% from the measured one and at worst 35% (17 crystals), and the entropy, which lacks the spins' part, up to 22% too low (4)."}, "notes": ["The force constants are from frozen waves at 8 distinct wavevectors, on a superlattice that is at least 12 Å across.", "The sums over the modes are given whether or not the crystal survives to each temperature, and leave out anharmonicity, thermal expansion and the spins' part.", "An instability between the calculated wavevectors could be missed, as could a weak one to a uniform strain.", "The Debye temperature is that of a Debye spectrum with the same mean frequency, and can lie far from the usual one, which rests on the sound waves.", "The dispersion's lines are in the reciprocal axes of the conventional cell, and run from Γ up to the wave that doubles the primitive cell. A point with * is interpolated, which is least sure for the lowest branches, and can make a real mode imaginary. Without the LO–TO splitting, its longitudinal modes may be too low at ζ = 0, and any interpolated point is less sure.", "Wavevectors q are in the reciprocal axes of the conventional cell. After ≡ comes the shortest equivalent one.", "The remaining notes are on the crystal's structure and ground state.", "r²SCAN can choose the wrong magnetic order, or give one to a crystal that really has none."], "caution": "Some of these results are doubtful; see the notes after them.", "values": {"has_imaginary_modes": false, "highest_frequency_cm-1": 739, "optical_frequencies_at_gamma_cm-1": [121, 143, 165, 185, 211, 233, 267, 283, 289, 299, 339, 344, 401, 411, 416, 432, 432, 434, 450, 484, 492, 546, 547, 649, 658, 677, 686], "frequencies_at_zone_boundary_cm-1": {"q = (1, 0, 1/2)": [43, 143, 163, 182, 213, 218, 221, 225, 250, 263, 294, 323, 342, 366, 370, 387, 388, 403, 423, 446, 453, 460, 508, 523, 542, 560, 565, 632, 703, 724], "q = (1/2, 1/2, 1/2)": [72, 148, 180, 194, 199, 204, 219, 221, 244, 246, 302, 304, 325, 383, 383, 399, 416, 417, 422, 436, 444, 453, 472, 521, 542, 572, 589, 658, 676, 717], "q = (0, 0, 1/2)": [75, 177, 177, 181, 183, 193, 211, 227, 259, 273, 289, 328, 328, 342, 378, 378, 385, 418, 432, 453, 461, 472, 475, 529, 532, 570, 635, 656, 658, 702], "q = (1/2, 1/2, 0)": [80, 113, 118, 132, 165, 177, 196, 198, 224, 238, 241, 302, 319, 322, 363, 390, 396, 408, 434, 435, 439, 468, 473, 515, 541, 558, 605, 668, 681, 726], "q = (1, 0, 0) ≡ (0, 1, 0)": [90, 106, 128, 144, 144, 188, 199, 205, 212, 244, 265, 273, 335, 344, 355, 385, 389, 423, 430, 432, 455, 457, 469, 506, 524, 564, 606, 645, 708, 739]}, "dispersion_cm-1": {"(ζ, 0, 0)": {"ζ = 0": [0, 0, 0, 121, 143, 165, 185, 211, 233, 267, 283, 289, 299, 339, 344, 401, 411, 416, 432, 432, 434, 450, 484, 492, 546, 547, 649, 658, 677, 686], "ζ = 1/2*": [89, 99, 122, 142, 163, 168, 182, 204, 233, 236, 269, 279, 317, 320, 363, 393, 404, 412, 417, 444, 450, 456, 472, 523, 533, 558, 604, 656, 701, 718], "ζ = 1": [90, 106, 128, 144, 144, 188, 199, 205, 212, 244, 265, 273, 335, 344, 355, 385, 389, 423, 430, 432, 455, 457, 469, 506, 524, 564, 606, 645, 708, 739]}, "(0, ζ, 0)": {"ζ = 0": [0, 0, 0, 121, 143, 165, 185, 211, 233, 267, 283, 289, 299, 339, 344, 401, 411, 416, 432, 432, 434, 450, 484, 492, 546, 547, 649, 658, 677, 686], "ζ = 1/2*": [44, 72, 141, 141, 144, 172, 182, 188, 195, 262, 273, 314, 319, 334, 344, 375, 407, 431, 431, 432, 433, 468, 473, 492, 539, 556, 619, 650, 698, 716], "ζ = 1": [90, 106, 128, 144, 144, 188, 199, 205, 212, 244, 265, 273, 335, 344, 355, 385, 389, 423, 430, 432, 455, 457, 469, 506, 524, 564, 606, 645, 708, 739]}, "(0, 0, ζ)": {"ζ = 0": [0, 0, 0, 121, 143, 165, 185, 211, 233, 267, 283, 289, 299, 339, 344, 401, 411, 416, 432, 432, 434, 450, 484, 492, 546, 547, 649, 658, 677, 686], "ζ = 1/4*": [78, 86, 119, 152, 171, 209, 228, 230, 262, 262, 282, 289, 301, 357, 373, 373, 391, 409, 430, 448, 469, 473, 484, 517, 528, 554, 640, 654, 668, 693], "ζ = 1/2": [75, 177, 177, 181, 183, 193, 211, 227, 259, 273, 289, 328, 328, 342, 378, 378, 385, 418, 432, 453, 461, 472, 475, 529, 532, 570, 635, 656, 658, 702]}}, "density_of_states": {"bin_width_cm-1": 40, "percent_of_modes": [0, 2, 3, 6, 8, 10, 7, 6, 5, 8, 12, 10, 2, 8, 3, 2, 4, 5, 1]}, "mean_frequency_cm-1": 372, "mean_frequency_by_element_cm-1": {"Cu": 263, "Sc": 221, "O": 451}, "debye_temperature_of_the_mean_frequency_K": 713, "widest_gap_cm-1": 0, "zero_point_energy_meV_per_atom": 69.2, "vibrational_free_energy_meV_per_atom": {"50 K": 69, "100 K": 68, "200 K": 61, "298 K": 47, "600 K": -32, "1000 K": -192}, "vibrational_entropy_J_per_K_mol_atoms": {"50 K": 0.7, "100 K": 3.3, "200 K": 10.5, "298 K": 17.1, "600 K": 32.0, "1000 K": 44.2}, "isochoric_heat_capacity_J_per_K_mol_atoms": {"50 K": 1.8, "100 K": 6.4, "200 K": 14.5, "298 K": 18.8, "600 K": 23.1, "1000 K": 24.2}, "isochoric_specific_heat_at_298_K_J_per_g_K": 0.568, "mean_on_site_force_constant_N_per_m": {"Cu": 326, "Sc": 168, "O": 213}, "rms_displacement_along_one_axis_at_298_K_Å": {"Cu": 0.06, "Sc": 0.097, "O": 0.072}, "rms_displacement_along_one_axis_at_0_K_Å": {"Cu": 0.036, "Sc": 0.049, "O": 0.053}, "rms_displacement_by_axis_at_298_K_Å": {"Cu": {"a": 0.057, "b": 0.057, "c": 0.067}, "Sc": {"a": 0.14, "b": 0.071, "c": 0.059}, "O": {"a": 0.069, "b": 0.069, "c": 0.078}}}, "structure": {"cell": {"a": 6.753, "b": 9.57, "c": 3.137}, "sites": [["Cu", "2a", 0, 0, 0], ["Cu", "4f", 0.25, 0.25, 0.5], ["Sc", "2b", 0.5, 0, 0], ["O", "4j", 0, 0.3525, 0.5], ["O", "8p", 0.1984, 0.1263, 0]], "relaxed_in": "r²SCAN", "starting_structure": "a calculated one from the Alexandria database"}, "ground_state": {"method": "r²SCAN", "program": "dft", "energy_above_hull_meV_per_atom": 51, "magnetic_order": "antiferromagnetic"}, "notes_on_the_results": {"notes": ["No Born charges could be had, so the LO–TO splitting is left out near Γ, and the top of each band of modes may be too low. So may the highest frequency, and any gap between the bands may be too wide or not be real.", "The zone's boundary is listed only where a wave doubles the cell. The softest mode there has 95% of its kinetic energy on Sc, and moves the atoms mostly along a. Sc moves furthest.", "The spectrum has no gap wider than 6 cm⁻¹.", "The forces are those of its calculated antiferromagnetic order at 0 K.", "The remaining notes are on the crystal's structure and ground state.", "Without a U, the gap in r²SCAN of a compound with moments on an open d shell can be several times too narrow."]}, "run_times": {"this_property": ["r²SCAN single point, 66 runs (spin-polarised): from 31 s (20 atoms, 360 k-points) to 3.8 min (40 atoms, 180 k-points) on 16 vCPUs (AMD EPYC), summing to 2.8 h.", "PBEsol+U single point, 5 runs (20 atoms, spin-polarised): from 11 s (3×3×3 k-mesh, light settings) to 32 s (192 k-points) on 4 vCPUs (AMD EPYC), summing to 85 s.", "PBEsol+U single point (20 atoms, 6×6×6 k-mesh, spin-polarised): 11 s on 16 vCPUs (AMD EPYC).", "PBEsol+U search for the lowest filling of the orbitals, 2 runs (20 atoms, 16 k-points, spin-polarised, light settings): 9 to 17 s each on 4 vCPUs (AMD EPYC).", "PBEsol+U relaxation (20 atoms, 5×5×5 k-mesh, spin-polarised, 6 steps): 16 s on 16 vCPUs (AMD EPYC).", "PBEsol+U single point with band energies, 2 runs (20 atoms, 192 k-points, spin-polarised): 20 s (bands at 15 k-points) and 24 s (bands at 104 k-points) on 16 vCPUs (AMD EPYC).", "phonopy, phonon spectrum and thermal properties from given force constants (10 atoms): 1 s on 4 vCPUs (AMD EPYC).", "phonopy, phonon density of states from given force constants (10 atoms): 1 s on 4 vCPUs (AMD EPYC).", "phonopy, phonon dispersion from given force constants (10 atoms): 2 s on 4 vCPUs (AMD EPYC).", "Together these used 45 vCPU-hours."]}}